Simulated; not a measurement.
{"formula": "Nd3ReO7", "space_group": "Cmcm", "property": "phonon spectrum", "method": {"name": "harmonic phonons by finite displacements in r²SCAN", "program": "Our DFT code for the forces and phonopy 4.13 for the interpolation, with our own scripts for the force constants and sums", "known_error": "In our tests of r²SCAN, 11 of 136 crystals with a measured structure had an imaginary mode, and in 7 crystals whose lowest mode was at 20i to 73i cm⁻¹, VASP's lay within 9 cm⁻¹ of it."}, "notes": ["The force constants are from frozen waves at 6 distinct wavevectors, on a superlattice that is at least 13 Å across.", "The LO–TO splitting is from Born charges and ε∞ found by perturbation theory in our DFT code with PBEsol+U, on the crystal as relaxed in PBEsol+U, with a U of 2.5 eV on Re, so the longitudinal modes and the highest frequency are less sure than the rest.", "The zone's boundary is listed only where a wave doubles the cell.", "The dispersion's lines are in the reciprocal axes of the conventional cell, and run from Γ up to the wave that doubles the primitive cell. A point with * is interpolated, which is least sure for the lowest branches, and can make a real mode imaginary. At ζ = 0 the longitudinal modes have their shift for that direction.", "A negative frequency is an imaginary one.", "Wavevectors q are in the reciprocal axes of the conventional cell.", "Our tests of these vibrations against measurement had no crystal with a partly filled 4f shell in the core.", "The values leave out spin–orbit coupling.", "The remaining notes are on the crystal's structure and ground state.", "Nd is calculated as trivalent, with its 4f electrons held in the core, so their moment and levels are left out. Its PAW file is pslibrary's, regenerated with an added f projector that was set by agreement with VASP.", "r²SCAN can choose the wrong magnetic order, or give one to a crystal that really has none."], "caution": "Some of these results are doubtful; see the notes after them.", "structure": {"cell": {"a": 10.906, "b": 7.416, "c": 7.639}, "sites": [["Nd", "4a", 0, 0, 0], ["Nd", "8g", 0.221, 0.3059, 0.25], ["Re", "4b", 0, 0.5, 0], ["O", "4c", 0, 0.4222, 0.25], ["O", "8g", 0.1309, 0.0249, 0.25], ["O", "16h", 0.1253, 0.3154, 0.5383]], "relaxed_in": "r²SCAN", "starting_structure": "a measured one from the Crystallography Open Database"}, "values": {"has_imaginary_modes": true, "most_imaginary_frequency_cm-1": -75, "most_imaginary_at": "q = (1, 0, 0)", "highest_frequency_cm-1": 771, "optical_frequencies_at_gamma_cm-1": [-69, -64, 76, 82, 95, 96, 105, 105, 108, 119, 120, 130, 139, 140, 144, 150, 156, 163, 170, 191, 193, 204, 213, 216, 236, 264, 264, 270, 280, 283, 304, 311, 311, 312, 334, 345, 354, 356, 361, 376, 382, 388, 388, 394, 403, 434, 440, 455, 464, 477, 488, 496, 496, 497, 542, 548, 561, 561, 610, 636, 664, 721, 771], "frequencies_at_zone_boundary_cm-1": {"q = (1, 0, 0)": [-75, -64, 54, 81, 82, 83, 85, 85, 91, 92, 107, 109, 110, 113, 119, 120, 140, 144, 145, 145, 172, 175, 185, 190, 219, 229, 235, 251, 254, 254, 262, 267, 285, 290, 293, 304, 326, 345, 353, 363, 380, 381, 386, 390, 398, 400, 408, 409, 416, 439, 440, 462, 480, 514, 515, 536, 547, 549, 556, 565, 613, 639, 646, 663, 704, 767], "q = (1, 0, 1/2)": [-68, -68, 68, 68, 88, 88, 91, 91, 96, 96, 101, 101, 118, 118, 122, 122, 137, 137, 163, 163, 171, 171, 183, 183, 210, 210, 242, 242, 254, 254, 282, 282, 285, 285, 316, 316, 330, 330, 352, 352, 369, 369, 393, 393, 408, 408, 410, 410, 420, 420, 446, 446, 495, 495, 526, 526, 537, 537, 611, 611, 615, 615, 641, 641, 738, 738], "q = (0, 0, 1/2)": [-64, -64, 60, 60, 69, 69, 91, 91, 103, 103, 113, 113, 116, 116, 133, 133, 154, 154, 156, 156, 158, 158, 183, 183, 194, 194, 243, 243, 254, 254, 299, 299, 304, 304, 311, 311, 335, 335, 341, 341, 361, 361, 382, 382, 394, 394, 404, 404, 446, 446, 450, 450, 488, 488, 517, 517, 517, 517, 535, 535, 612, 612, 677, 677, 744, 744], "q = (1/2, 1/2, 0)": [-61, 26, 29, 50, 57, 67, 71, 103, 103, 104, 106, 107, 114, 123, 128, 133, 140, 140, 154, 158, 169, 170, 172, 210, 218, 220, 229, 260, 261, 263, 267, 270, 287, 287, 318, 323, 328, 330, 350, 364, 369, 371, 383, 383, 392, 398, 402, 409, 417, 443, 446, 460, 484, 492, 505, 526, 540, 545, 566, 567, 612, 624, 650, 673, 710, 768], "q = (1/2, 1/2, 1/2)": [-27, -27, 41, 41, 83, 83, 94, 94, 95, 95, 103, 103, 121, 121, 141, 141, 145, 145, 163, 163, 175, 175, 183, 183, 197, 197, 246, 246, 258, 258, 273, 273, 299, 299, 307, 307, 338, 338, 360, 360, 367, 367, 384, 384, 391, 391, 408, 408, 418, 418, 466, 466, 478, 478, 521, 521, 533, 533, 580, 580, 626, 626, 658, 658, 739, 739]}, "dispersion_cm-1": {"(ζ, 0, 0)": {"ζ = 0": [-69, -64, 0, 0, 0, 78, 82, 95, 96, 105, 105, 108, 119, 120, 130, 139, 140, 144, 150, 163, 170, 189, 191, 193, 204, 213, 216, 236, 264, 264, 270, 283, 293, 304, 311, 312, 332, 334, 345, 354, 361, 376, 382, 384, 388, 394, 403, 434, 440, 446, 455, 464, 477, 496, 497, 497, 525, 542, 548, 561, 610, 636, 653, 664, 721, 770], "ζ = 1/2*": [-72, -65, 44, 48, 73, 82, 85, 92, 95, 101, 102, 110, 115, 117, 120, 130, 133, 138, 155, 157, 162, 174, 186, 200, 216, 218, 232, 242, 257, 263, 275, 278, 284, 286, 306, 309, 329, 342, 343, 369, 369, 374, 387, 387, 388, 395, 400, 421, 433, 438, 446, 472, 473, 505, 508, 524, 533, 548, 553, 555, 611, 641, 654, 657, 714, 769], "ζ = 1": [-75, -64, 54, 81, 82, 83, 85, 85, 91, 92, 107, 109, 110, 113, 119, 120, 140, 144, 145, 145, 172, 175, 185, 190, 219, 229, 235, 251, 254, 254, 262, 267, 285, 290, 293, 304, 326, 345, 353, 363, 380, 381, 386, 390, 398, 400, 408, 409, 416, 439, 440, 462, 480, 514, 515, 536, 547, 549, 556, 565, 613, 639, 646, 663, 704, 767]}, "(0, ζ, 0)": {"ζ = 0": [-69, 0, 0, 0, 59, 76, 82, 95, 105, 105, 108, 119, 119, 120, 139, 140, 144, 150, 156, 163, 169, 170, 191, 193, 204, 216, 221, 236, 264, 270, 276, 280, 283, 304, 311, 311, 312, 345, 354, 356, 361, 376, 380, 382, 388, 388, 394, 403, 437, 455, 464, 476, 488, 496, 497, 497, 505, 542, 561, 561, 610, 636, 650, 664, 721, 770], "ζ = 1/2*": [-62, -16, 27, 51, 57, 63, 88, 89, 94, 96, 105, 107, 117, 129, 129, 133, 145, 151, 155, 157, 163, 172, 177, 207, 212, 222, 231, 251, 257, 260, 264, 271, 283, 303, 317, 319, 330, 338, 347, 366, 372, 379, 382, 386, 387, 397, 402, 409, 414, 443, 446, 459, 480, 486, 504, 536, 548, 553, 554, 559, 610, 648, 649, 651, 713, 768], "ζ = 1": [-75, -64, 54, 81, 82, 83, 85, 85, 91, 92, 107, 109, 110, 113, 119, 120, 140, 144, 145, 145, 172, 175, 185, 190, 219, 229, 235, 251, 254, 254, 262, 267, 285, 290, 293, 304, 326, 345, 353, 363, 380, 381, 386, 390, 398, 400, 408, 409, 416, 439, 440, 462, 480, 514, 515, 536, 547, 549, 556, 565, 613, 639, 646, 663, 704, 767]}, "(0, 0, ζ)": {"ζ = 0": [-68, -64, 0, 0, 0, 76, 82, 95, 96, 105, 105, 108, 119, 120, 130, 140, 144, 148, 150, 156, 163, 170, 191, 193, 204, 213, 216, 236, 264, 270, 278, 280, 304, 311, 311, 312, 327, 334, 345, 354, 356, 361, 376, 388, 388, 394, 403, 434, 438, 440, 455, 464, 477, 488, 496, 497, 519, 542, 548, 561, 561, 636, 664, 678, 721, 770], "ζ = 1/4*": [-67, -63, 30, 36, 63, 81, 85, 87, 100, 102, 105, 108, 116, 127, 128, 135, 146, 155, 156, 158, 159, 161, 182, 190, 201, 204, 230, 236, 257, 274, 283, 285, 304, 305, 308, 321, 335, 339, 341, 344, 358, 360, 371, 391, 392, 393, 402, 422, 440, 442, 453, 456, 488, 491, 496, 505, 522, 536, 537, 544, 588, 629, 668, 683, 724, 764], "ζ = 1/2": [-64, -64, 60, 60, 69, 69, 91, 91, 103, 103, 113, 113, 116, 116, 133, 133, 154, 154, 156, 156, 158, 158, 183, 183, 194, 194, 243, 243, 254, 254, 299, 299, 304, 304, 311, 311, 335, 335, 341, 341, 361, 361, 382, 382, 394, 394, 404, 404, 446, 446, 450, 450, 488, 488, 517, 517, 517, 517, 535, 535, 612, 612, 677, 677, 744, 744]}}, "density_of_states": {"bin_width_cm-1": 40, "percent_of_modes": [2, 5, 11, 9, 7, 5, 7, 6, 6, 9, 6, 4, 4, 5, 2, 3, 3, 1, 1, 1], "percent_imaginary": 2.5}, "mean_frequency_cm-1": null, "zero_point_energy_meV_per_atom": null, "vibrational_entropy_J_per_K_mol_atoms": null, "isochoric_heat_capacity_J_per_K_mol_atoms": null}, "ground_state": {"method": "r²SCAN", "program": "our DFT code", "energy_above_hull_meV_per_atom": 40, "magnetic_order_without_4f_moments": "antiferromagnetic"}, "notes_on_the_results": {"notes": ["There are imaginary modes at 6 of the 6 wavevectors that were calculated. The lowest calculated mode is 75i cm⁻¹ at the zone-boundary point q = (1, 0, 0). It has 83% of its kinetic energy on Nd and 16% on O, and moves the atoms mostly along b. Nd moves furthest. So the crystal would distort at 0 K, unless zero-point motion prevents it. Heat can make such a structure stable, which harmonic phonons can't show.", "The optical frequencies at Γ are without the shift of the longitudinal modes, which takes none above the highest.", "The sums over the modes don't count as values, since they need every mode to be real. With every imaginary mode, which is 2.5% of all, taken as a real one of the same size, the sums over the zone give a mean frequency of 309 cm⁻¹, a zero-point energy of 57.5 meV per atom, and at 298 K an entropy of 23.9 and a heat capacity of 20.1 J/(K·mol of atoms). The lowest gap in the spectrum runs from 683 to 704 cm⁻¹.", "The forces are those of its calculated antiferromagnetic order at 0 K.", "The remaining notes are on the crystal's structure and ground state.", "Without a U, the gap in r²SCAN of a compound with moments on an open d shell can be several times too narrow.", "The ground state leaves out spin–orbit coupling, which is strong on Re, and can change or remove the moments, and with them the order and any gap."]}, "run_times": {"this_property": ["Our DFT code, r²SCAN single point, 91 runs (spin-polarised): from 53 s (22 atoms, 256 k-points) to 7.0 min (44 atoms, 128 k-points) on 16 vCPUs, summing to 5.0 h.", "Our DFT code, PBEsol+U single point, 4 runs (22 atoms, spin-polarised): from 10 s (16 k-points, light settings) to 27 s (36 k-points) on 4 vCPUs (AMD EPYC), summing to 73 s.", "Our DFT code, PBEsol+U single point (22 atoms, 128 k-points, spin-polarised): 21 s on 16 vCPUs (AMD EPYC).", "Our DFT code, PBEsol+U search for the lowest filling of the orbitals, 2 runs (22 atoms, 8 k-points, spin-polarised, light settings): 9 to 50 s each on 4 vCPUs (AMD EPYC).", "Our DFT code, PBEsol+U relaxation (22 atoms, 60 k-points, spin-polarised, 7 steps): 79 s on 16 vCPUs (AMD EPYC).", "Our DFT code, PBEsol+U single point with band energies, 2 runs (22 atoms, 128 k-points, spin-polarised): 21 s (bands at 10 k-points) and 39 s (bands at 114 k-points) on 16 vCPUs (AMD EPYC).", "Our DFT code, PBEsol+U DFPT permittivity and Born charges with their ground state (22 atoms, 128 k-points, 512-point k-mesh for the field's response in a reduced basis, spin-polarised): 7.1 min on 32 vCPUs (AMD EPYC).", "phonopy, phonon spectrum and thermal properties from given force constants (22 atoms): 4 s on 4 vCPUs (AMD EPYC).", "phonopy, phonon density of states from given force constants (22 atoms): 2 s on 4 vCPUs (AMD EPYC).", "phonopy, phonon dispersion from given force constants (22 atoms): 2 s on 4 vCPUs (AMD EPYC).", "Together these used 84 vCPU-hours."]}}